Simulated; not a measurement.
{"material": "amorphous SiO₂/largely crystalline HfO₂ with an oxide layer of 50% In and 50% Zr", "family": "dipole layers between amorphous silica and largely crystalline hafnia", "design": {"dopant": "Zr", "codopant": "In", "share": 50}, "added_cations_1e14_per_cm2": {"In": 3.63, "Zr": 3.63}, "method": "Learned potentials made this structure. NEP89 quenched the two films, and PET-MAD relaxed them, and then, with every mass set to 25 u, melted the middle of the stack at 5000 K, held it at 3200 K for 4.5 ps, cooled it to 1400 K in 9 ps and then to 100 K, and relaxed it. r²SCAN at 500 eV (PAW, Γ point, dipole correction) then relaxed it for up to 12 steps, towards 0.12 eV/Å. Atoms tagged 0 stayed where the potentials put them, and those tagged 2 moved as one body. The undoped stacks' and crystalline oxides' values were calculated beforehand in the DFT code, with the same PAW files. A threshold shift is the vacuum step of a blank, which is the same stack with a layer of HfO₂, less this stack's.", "check_against_measurements": "This method missed its check: for six elements, differences between mean shifts were 0.32 V off, where 0.25 was allowed and predicting no change gives 0.44. That supports a large change's direction, and not its size. The other quantities are unchecked. No measured shift was compared for In. No measured shift was compared for Zr.", "limits": "There is no silicon channel, gate metal or fixed charge, and the layer was put at the interface by hand. The potentials have no explicit long-range electrostatics. PET-MAD's energies favour large dipoles more than r²SCAN's do, so it probably exaggerates differences between layers. The slab's free faces can set its gap. The melt's height is fixed by an assumed volume for each oxide, which the added thickness mostly repeats.", "note": "This is one small glass. Its step scatters from glass to glass by 0.6 to 1.2 V, depending on the layer, so only the mean of many is a prediction. A state's shares are as the DFT code divides it among the atoms, and another division would give other shares.", "zero_of_the_shifts": "The blank only adds HfO₂ to HfO₂, which should shift nothing, yet its vacuum step lies 0.26 ± 0.05 V from that of the stack with no layer, for an unknown cause. So the zero of these shifts is unsure by about that much, and those from the blank were mostly more negative than the measured ones. This layer's mean shift is negative from the blank and positive from the stack with no layer, so the calculation doesn't show which way it moves a threshold.", "threshold_shift_of_all_cells_V": {"mean": -0.121, "standard_error": 0.066, "cells": 128, "mean_from_the_stack_with_no_layer": 0.144}, "r2SCAN": {"vacuum_step_hafnia_less_silica_eV": -0.788, "slab_gap_eV": 3.034, "highest_filled_state_shares": {"O": 0.95, "Si": 0.0, "Hf": 0.04, "In": 0.0, "Zr": 0.0}, "lowest_empty_state_shares": {"O": 0.53, "Si": 0.05, "Hf": 0.01, "In": 0.38, "Zr": 0.03}, "threshold_shift_V": -0.771, "largest_force_left_eV_per_angstrom": 0.077, "dopants": {"In": {"effective_coordination_number": 3.98, "oxygen_bond_angstrom": 2.089, "share_of_its_oxygens_on_Si": 0.4, "share_of_its_oxygens_on_Hf": 0.47}, "Zr": {"effective_coordination_number": 4.75, "oxygen_bond_angstrom": 2.064, "share_of_its_oxygens_on_Si": 0.22, "share_of_its_oxygens_on_Hf": 0.78}}, "Si_O_Si_bridges": 42, "oxygens_on_one_Si": 12, "O_O_bonds": 0}, "structure_from_the_learned_potentials": {"cell_angstrom": [10.5, 10.5, 29.0], "elements": "O O Si O O O O Si Si O O Si O O O Si O O Si Si Si O O Si O O O Si O O Si Si O O O O O Si Si O O O Si Si O O Si O O Si O O O O O O O O O Si O Si Si O O O O Si Si O O Si O Hf O Hf O Hf Hf O O Hf Hf O O O O Hf O O O O O O O Hf O Hf O Hf O Hf O O Hf O O Hf O O O Hf O Hf O O O O O Hf O O O Hf O O O O Hf Hf O Hf Hf Hf O O O Hf O O O O O Hf O O In O O Zr O Zr O O In O O O In Zr O In Zr O O O", "tags": "0111010001010011100100100000110011000100101011101110101000011010111101111122111211212222112221121111121221112222222211111211121212211212222112221111111111111111111111", "positions_angstrom": [[2.293, 9.936, 7.154], [7.496, 0.384, 10.312], [4.313, 8.215, 13.128], [2.454, 6.052, 10.192], [10.026, 10.475, 7.359], [9.76, 4.515, 11.625], [7.614, 9.796, 6.05], [3.198, 8.731, 6.559], [0.568, 2.601, 8.627], [3.485, 1.625, 12.401], [9.346, 1.275, 5.262], [3.763, 0.274, 11.592], [1.461, 1.271, 8.635], [9.196, 4.045, 5.394], [8.099, 3.179, 18.055], [6.544, 6.11, 9.762], [3.314, 7.938, 14.37], [6.15, 9.936, 8.206], [1.002, 10.329, 8.053], [6.836, 2.824, 17.067], [3.392, 6.002, 7.436], [3.493, 7.612, 7.712], [6.429, 4.168, 16.262], [0.441, 7.893, 5.759], [5.853, 1.203, 6.244], [0.282, 7.858, 7.401], [1.754, 5.787, 7.502], [6.083, 5.442, 6.701], [5.649, 5.091, 10.648], [4.789, 0.366, 10.346], [0.398, 6.431, 8.211], [9.341, 2.633, 6.183], [8.068, 5.51, 9.902], [3.303, 3.752, 11.065], [2.081, 8.043, 5.487], [0.166, 2.857, 7.085], [4.703, 9.292, 6.078], [2.857, 4.548, 9.711], [6.062, 10.117, 6.589], [10.09, 9.16, 5.178], [2.587, 9.539, 20.135], [6.029, 2.026, 8.705], [2.154, 6.889, 11.546], [9.2, 10.286, 5.954], [0.804, 9.362, 9.318], [1.527, 3.78, 9.197], [0.876, 9.556, 10.895], [9.614, 5.577, 7.615], [7.707, 10.112, 12.802], [2.522, 2.902, 12.248], [9.853, 2.598, 9.71], [6.267, 6.156, 8.144], [3.661, 7.412, 11.894], [4.55, 5.86, 6.234], [2.268, 10.324, 11.198], [10.116, 6.56, 5.247], [7.469, 5.895, 5.928], [5.995, 3.833, 6.705], [8.076, 2.392, 7.162], [6.123, 0.543, 9.417], [4.473, 9.79, 12.706], [9.087, 5.544, 6.039], [8.497, 0.448, 11.602], [3.85, 4.76, 8.405], [9.944, 10.183, 11.378], [1.107, 8.109, 11.541], [5.8, 7.712, 13.534], [10.022, 2.915, 11.3], [6.465, 2.39, 7.187], [8.903, 1.975, 12.011], [0.016, 6.438, 9.788], [9.343, 5.873, 10.758], [7.208, 7.141, 19.498], [8.348, 2.297, 19.885], [4.704, 0.512, 21.813], [8.196, 1.773, 23.392], [3.131, 7.126, 19.478], [1.425, 8.178, 19.068], [3.253, 5.901, 17.726], [6.442, 2.924, 23.82], [2.506, 10.443, 15.853], [8.319, 8.952, 19.46], [9.942, 4.359, 22.289], [2.916, 4.336, 20.214], [4.703, 5.761, 21.807], [9.948, 0.483, 23.766], [1.192, 0.517, 21.808], [4.698, 7.021, 23.389], [4.778, 5.159, 13.875], [6.555, 7.619, 10.37], [9.951, 8.174, 23.819], [8.199, 8.489, 22.005], [4.7, 8.488, 22.0], [2.114, 5.355, 15.967], [6.66, 3.866, 20.13], [4.696, 1.774, 23.392], [4.825, 8.938, 18.04], [5.138, 7.626, 19.717], [9.911, 7.9, 18.431], [1.157, 3.649, 19.283], [5.064, 5.679, 18.885], [1.193, 1.774, 23.39], [2.242, 7.91, 17.25], [1.192, 3.241, 21.999], [1.195, 7.024, 23.385], [10.106, 9.575, 20.244], [5.402, 10.058, 15.734], [2.844, 5.487, 14.201], [6.452, 0.483, 23.763], [4.695, 3.235, 21.997], [2.945, 5.732, 23.751], [9.948, 9.611, 22.292], [8.191, 5.767, 21.808], [2.944, 4.354, 22.286], [8.193, 3.24, 22.001], [1.187, 5.764, 21.805], [9.955, 4.19, 14.772], [10.431, 6.744, 15.299], [9.028, 5.755, 17.299], [9.264, 7.898, 16.483], [10.035, 9.739, 15.889], [2.946, 8.171, 23.817], [7.854, 0.557, 18.996], [4.612, 3.678, 19.312], [9.718, 4.257, 20.086], [6.446, 5.732, 23.765], [3.614, 3.967, 17.677], [6.446, 8.173, 23.822], [3.706, 8.833, 16.207], [6.451, 9.607, 22.294], [8.204, 0.516, 21.81], [1.344, 0.622, 19.82], [0.179, 4.839, 16.544], [6.444, 4.358, 22.291], [1.224, 5.476, 18.352], [9.943, 2.925, 23.819], [2.946, 0.482, 23.759], [8.197, 7.021, 23.393], [2.944, 2.923, 23.817], [7.137, 1.486, 16.153], [10.292, 1.922, 19.771], [1.198, 8.491, 21.995], [9.942, 5.733, 23.761], [2.949, 9.607, 22.292], [6.343, 9.336, 20.138], [7.681, 9.02, 17.46], [5.926, 4.083, 12.391], [7.905, 7.054, 15.116], [2.528, 2.055, 19.33], [9.269, 5.774, 13.904], [1.57, 5.977, 12.742], [0.804, 0.59, 16.461], [1.031, 10.121, 18.113], [7.374, 5.099, 13.57], [8.119, 5.337, 19.164], [1.007, 2.531, 11.797], [6.154, 2.139, 12.844], [9.044, 6.903, 12.012], [6.283, 0.794, 14.287], [6.259, 10.447, 17.68], [2.515, 3.62, 13.669], [7.294, 8.127, 12.172], [6.191, 5.886, 15.194], [4.606, 6.735, 16.27], [5.683, 2.139, 18.088], [0.618, 2.967, 17.318]]}, "structure_after_r2SCAN": {"cell_angstrom": [10.5, 10.5, 29.0], "elements": "O O Si O O O O Si Si O O Si O O O Si O O Si Si Si O O Si O O O Si O O Si Si O O O O O Si Si O O O Si Si O O Si O O Si O O O O O O O O O Si O Si Si O O O O Si Si O O Si O Hf O Hf O Hf Hf O O Hf Hf O O O O Hf O O O O O O O Hf O Hf O Hf O Hf O O Hf O O Hf O O O Hf O Hf O O O O O Hf O O O Hf O O O O Hf Hf O Hf Hf Hf O O O Hf O O O O O Hf O O In O O Zr O Zr O O In O O O In Zr O In Zr O O O", "tags": "0111010001010011100100100000110011000100101011101110101000011010111101111122111211212222112221121111121221112222222211111211121212211212222112221111111111111111111111", "positions_angstrom": [[2.293, 9.936, 7.154], [7.566, 0.401, 10.271], [4.463, 8.171, 13.015], [2.48, 6.036, 10.167], [10.026, 10.475, 7.359], [9.883, 4.489, 11.601], [7.614, 9.796, 6.05], [3.198, 8.731, 6.559], [0.568, 2.601, 8.627], [3.539, 1.6, 12.42], [9.346, 1.275, 5.262], [3.84, 0.259, 11.606], [1.461, 1.271, 8.635], [9.196, 4.045, 5.394], [8.573, 3.044, 17.83], [6.605, 6.088, 9.754], [3.49, 7.814, 14.256], [6.15, 9.936, 8.206], [1.002, 10.329, 8.053], [7.262, 2.705, 16.911], [3.392, 6.002, 7.436], [3.493, 7.612, 7.712], [6.794, 4.061, 16.161], [0.441, 7.893, 5.759], [5.853, 1.203, 6.244], [0.282, 7.858, 7.401], [1.754, 5.787, 7.502], [6.083, 5.442, 6.701], [5.694, 5.087, 10.635], [4.853, 0.362, 10.353], [0.398, 6.431, 8.211], [9.341, 2.633, 6.183], [8.112, 5.416, 9.902], [3.34, 3.696, 11.003], [2.081, 8.043, 5.487], [0.166, 2.857, 7.085], [4.703, 9.292, 6.078], [2.861, 4.529, 9.698], [6.062, 10.117, 6.589], [10.09, 9.16, 5.178], [3.064, 9.543, 19.913], [6.029, 2.026, 8.705], [2.253, 6.895, 11.519], [9.2, 10.286, 5.954], [0.865, 9.343, 9.305], [1.513, 3.79, 9.187], [0.959, 9.545, 10.882], [9.614, 5.577, 7.615], [7.827, 10.076, 12.753], [2.604, 2.894, 12.239], [9.873, 2.573, 9.721], [6.267, 6.156, 8.144], [3.773, 7.442, 11.756], [4.55, 5.86, 6.234], [2.35, 10.304, 11.185], [10.116, 6.56, 5.247], [7.469, 5.895, 5.928], [5.995, 3.833, 6.705], [8.076, 2.392, 7.162], [6.165, 0.546, 9.417], [4.573, 9.767, 12.69], [9.087, 5.544, 6.039], [8.573, 0.44, 11.562], [3.85, 4.76, 8.405], [10.028, 10.192, 11.332], [1.181, 8.096, 11.523], [5.94, 7.656, 13.428], [10.105, 2.879, 11.307], [6.465, 2.39, 7.187], [8.983, 1.953, 12.021], [0.047, 6.434, 9.774], [9.395, 5.824, 10.73], [7.606, 7.133, 19.386], [8.835, 2.218, 19.665], [5.177, 0.508, 21.568], [8.669, 1.77, 23.146], [3.492, 7.089, 19.378], [1.79, 8.158, 18.975], [3.586, 5.845, 17.636], [6.915, 2.921, 23.575], [2.835, 10.31, 15.601], [8.773, 8.905, 19.269], [10.415, 4.356, 22.044], [3.371, 4.371, 19.971], [5.176, 5.758, 21.562], [10.422, 0.48, 23.521], [1.666, 0.514, 21.563], [5.171, 7.018, 23.144], [4.996, 5.046, 13.809], [6.703, 7.597, 10.337], [10.424, 8.171, 23.573], [8.672, 8.486, 21.76], [5.174, 8.485, 21.755], [2.395, 5.284, 15.902], [7.106, 3.846, 19.893], [5.17, 1.77, 23.146], [5.187, 8.806, 17.888], [5.517, 7.567, 19.561], [10.301, 7.844, 18.227], [1.593, 3.62, 19.143], [5.461, 5.677, 18.69], [1.666, 1.771, 23.145], [2.599, 7.853, 17.16], [1.666, 3.238, 21.754], [1.668, 7.021, 23.14], [10.609, 9.491, 20.016], [5.704, 9.987, 15.669], [3.091, 5.521, 14.155], [6.926, 0.48, 23.518], [5.169, 3.232, 21.752], [3.418, 5.728, 23.506], [10.422, 9.608, 22.047], [8.665, 5.764, 21.563], [3.417, 4.351, 22.041], [8.666, 3.237, 21.756], [1.66, 5.761, 21.56], [10.155, 4.056, 14.707], [10.729, 6.607, 15.143], [9.346, 5.696, 17.163], [9.577, 7.792, 16.319], [10.387, 9.592, 15.694], [3.419, 8.168, 23.572], [8.378, 0.467, 18.78], [5.036, 3.604, 19.081], [10.15, 4.215, 19.87], [6.92, 5.729, 23.52], [4.063, 3.928, 17.455], [6.919, 8.17, 23.577], [4.048, 8.727, 16.081], [6.925, 9.604, 22.049], [8.677, 0.513, 21.565], [1.87, 0.629, 19.564], [0.48, 4.719, 16.433], [6.918, 4.355, 22.046], [1.561, 5.414, 18.234], [10.417, 2.922, 23.573], [3.419, 0.479, 23.514], [8.671, 7.018, 23.148], [3.418, 2.92, 23.572], [7.498, 1.375, 15.984], [10.773, 1.872, 19.635], [1.671, 8.488, 21.75], [10.416, 5.73, 23.516], [3.422, 9.604, 22.047], [6.754, 9.377, 19.849], [8.037, 8.912, 17.288], [6.095, 3.994, 12.309], [8.176, 6.944, 14.969], [3.087, 2.058, 19.189], [9.532, 5.644, 13.802], [1.735, 5.971, 12.724], [1.146, 0.464, 16.205], [1.436, 10.109, 17.906], [7.585, 4.996, 13.447], [8.503, 5.321, 19.04], [1.081, 2.491, 11.809], [6.256, 2.04, 12.73], [9.164, 6.864, 11.968], [6.474, 0.751, 14.216], [6.635, 10.322, 17.61], [2.634, 3.657, 13.623], [7.466, 8.078, 12.146], [6.466, 5.751, 15.087], [4.863, 6.647, 16.09], [6.131, 2.04, 17.975], [1.037, 2.897, 17.209]]}, "run_times": ["melt and quench of 2 cells with the learned potential PET-MAD, 64 runs (166 atoms): 2,356 to 4,833 s each on 4 vCPUs (AMD EPYC, Intel Xeon).", "r²SCAN relaxation, 128 runs (166 atoms): 92 to 1,070 s each on 16 vCPUs (AMD EPYC, Intel Xeon).", "HSE06 single point, 4 runs (166 atoms): 469 to 972 s each on 16 vCPUs (AMD EPYC, Intel Xeon)."]}